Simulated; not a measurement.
{"formula": "Y4CuS2", "space_group": "Cmcm", "property": "relaxed structure and formation energy", "method": {"name": "r²SCAN", "program": "dft", "known_error": "On compounds other than oxides and halides in our tests, it missed measured formation enthalpies by 0.06 eV per atom and volumes by 1.6% on average. Its competing phases and elements may have used any of our builds. Put on one zero, their energies agreed within 0.13 meV per atom in nine of ten, but about one magnetic run in fifty ended in another state."}, "notes": ["A learned potential took the relaxation's first steps, and DFT finished it. No distortion of lower symmetry was looked for, except any that an order of spins or orbitals brings, so the crystal may be unstable against one.", "The hull is built from a list of measured and predicted phases of these elements, in the same method. Most of those were relaxed by a learned potential and then loosely by DFT, which in a few left the potential's cell as it was.", "In our tests the cohesive energies of 22 transition metals missed by 0.4 eV per atom on average, and a compound carries its elements' errors in proportion.", "The states at the Fermi level are averaged over about 0.1 eV.", "A label such as Y1 counts that element's sites, in the structure's order.", "The formation energy is relative to hcp Y (ferromagnetic in r²SCAN, unlike the real metal; the moments lower that metal by about 40 meV per Y atom), fcc Cu and orthorhombic S₈.", "Our list of phases has no other structure of this formula, so none was compared."], "structure": {"cell": {"a": 3.864, "b": 12.677, "c": 13.533}, "sites": [["Y", "4a", 0, 0, 0], ["Y", "4c", 0, 0.4473, 0.25], ["Y", "8f", 0, 0.276, 0.6231], ["Cu", "4c", 0, 0.113, 0.25], ["S", "8f", 0, 0.3625, 0.0607]], "relaxed_in": "r²SCAN", "before_relaxation": {"source": "a guess, made by putting other elements into another crystal's structure, and relaxing or resizing it with learned potentials", "space_group": "Cmcm", "cell": {"a": 3.851, "b": 12.756, "c": 13.587}, "sites": [["Y", "4a", 0, 0, 0], ["Y", "4c", 0, 0.4477, 0.25], ["Y", "8f", 0, 0.278, 0.6248], ["Cu", "4c", 0, 0.114, 0.25], ["S", "8f", 0, 0.3638, 0.0608]]}}, "values": {"formation_energy_eV_per_atom": -1.374, "energy_above_hull_meV_per_atom": 8, "cohesive_energy_eV_per_atom": 5.13, "band_gap_eV": 0.0, "states_at_fermi_level_per_eV_per_atom": 0.47, "unenhanced_sommerfeld_coefficient_mJ_per_K2_per_mol_of_atoms": 1.1, "density_g_per_cm3": 4.84, "volume_Å3_per_atom": 23.68, "magnetic_order": "none", "dimensions_of_bonding": 3, "is_polar": false, "nearest_neighbours_Å": {"Y–S": 2.72, "Y–Cu": 2.85}, "neighbours": {"Y1": "4 S at 2.73 Å and 2 Cu at 3.67 Å [YS₄ square]", "Y2": "2 S at 2.78 Å and 2 Cu at 2.85 Å", "Y3": "3 S (1 at 2.72 and 2 at 2.74 Å), 2 Cu at 2.94 Å and 1 Y at 3.44 Å", "Cu": "8 Y (2 at 2.85, 4 at 2.94 and 2 at 3.67 Å)", "S": "6 Y at 2.72 to 2.78 Å [SY₆ octahedron]"}, "shortest_distances_of_other_pairs_Å": {"Cu–Cu": 3.86}, "lowest_mixture_of_other_formulas": [{"formula": "Y7CuS5", "space_group": "Cmcm", "share_of_atoms": 0.464, "formation_energy_eV_per_atom": -1.797, "structure_is_from": "Alexandria"}, {"formula": "Y2CuS", "space_group": "Cmcm", "share_of_atoms": 0.429, "formation_energy_eV_per_atom": -1.278, "structure_is_from": "Alexandria"}, {"formula": "Y", "share_of_atoms": 0.107}], "energy_above_that_mixture_meV_per_atom": 8}, "notes_on_the_results": {"notes": ["Through its 4 S, Y1 shares edges with 4 Y, and corners with 12 Y (Y–S–Y 89 to 180°). Through its 2 S, Y2 shares corners with 10 Y (Y–S–Y 88 to 179°). Through its 3 S, Y3 shares edges with 3 Y, and corners with 9 Y (Y–S–Y 88 to 180°). That count leaves out Cu.", "The relaxed crystal is itself among the listed phases, one built by analogy with a form of Y₄AgS₂.", "No lower state came from starting with parallel or opposed spins."]}, "run_times": {"relaxation_and_ground_state": ["The learned potential PET-MAD, first guess at the structure, which DFT may not use (14 atoms): 13 s on 4 vCPUs (AMD EPYC).", "r²SCAN single point, 8 runs (14 atoms): from 18 s (96 k-points, light settings) to 55 s (96 k-points, spin-polarised, light settings) on 4 vCPUs (AMD EPYC), summing to 5.0 min.", "r²SCAN single point, 4 runs: from 15 s (14 atoms, 324 k-points) to 29 s (28 atoms, 48 k-points, spin-polarised, light settings) on 16 vCPUs (AMD EPYC), summing to 92 s.", "r²SCAN relaxation (14 atoms, 180 k-points, 5 steps): 15 s on 16 vCPUs (AMD EPYC).", "r²SCAN single point with band energies (14 atoms, 180 k-points, bands at 150 k-points): 19 s on 16 vCPUs (AMD EPYC).", "Together these used 55 vCPU-minutes."]}}